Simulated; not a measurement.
{"formula": "CoRhSi", "space_group": "P4/nmm", "property": "optical response and colour of a metal", "method": {"name": "r²SCAN", "program": "dft", "known_error": "In our tests on 21 metals, its reflectance near 633 nm missed the measured one by 4 percentage points in the median, but by 19 to 28 in copper, TiN and AuAl₂, and in an earlier test by 38 in VN."}, "notes": ["The spectrum is that of independent particles, without local fields or spin–orbit coupling. The free electrons' damping isn't calculated, but taken as 0.1 eV. The transitions between bands are smeared by 0.1 eV, and their lifetimes, which would smooth peaks and dips, are left out.", "A reflectance is a flat surface's at normal incidence, and the colour is that of its mirror reflection in daylight. They and ε are means over polarisations. The film is free-standing and has that mean ε, and the sunlight is AM1.5G. The sphere is far smaller than the wavelength, and a value for a range is a mean over photon energy. The dip is the lowest clear local minimum from 390 to 750 nm, and its place is only rough.", "These are the figures of the magnetic order that is given, and can change much with that order. The plasma energy and colour can be far off if the moments are false. Its magnetic order, with its orbitals, has less symmetry than the structure, and so adds to any difference between polarisations. Domains, or warmth, would average that part out.", "The lowest plasmon is taken as the first energy at which ε₁ rises through zero with an ε₂ under 2, or under 5 if that zero is sharp. The strongest peak of energy loss can lie far higher. Over 8 eV ε₁ often grazes zero, so the plasmon can be many eV wide, and another zero could have counted. Its energy hasn't been tested against measurement.", "The remaining notes are on the crystal's structure and ground state.", "r²SCAN puts the magnetic metals Cr, Fe and Co too low in energy beside many of their compounds, so one that has been made can seem unstable, most of all where that element is among its competing phases.", "r²SCAN can give a metal moments that are too large, or that the real one lacks, and can choose the wrong order."], "caution": "The crystal's structure or ground state is in some doubt; see the notes after the results.", "structure": {"origin_choice": 2, "cell": {"a": 3.468, "c": 6.138}, "sites": [["Co", "2a", 0.75, 0.25, 0], ["Rh", "2c", 0.25, 0.25, 0.3538], ["Si", "2c", 0.25, 0.25, 0.7372]], "relaxed_in": "r²SCAN", "starting_structure": "a calculated one from the Alexandria database"}, "values": {"unscreened_plasma_energy_of_free_electrons_eV": 2.21, "polarisation_of_plasmon_and_onset": "along c", "lowest_plasmon_eV": 20.94, "interband_onset_eV": null, "reflectance_percent": {"450 nm": 48, "550 nm": 45, "633 nm": 48, "650 nm": 48}, "permittivity_at_633_nm": {"ε1": 5.7, "ε2": 18}, "dip_in_reflectance": {"wavelength_nm": 550, "reflectance_percent": 45}, "interband_ε2": {"0.5 eV": 54, "0.75 eV": 43, "1 eV": 35, "1.25 eV": 27, "1.5 eV": 22, "2 eV": 17, "3 eV": 16, "5 eV": 8.9}, "colour_CIELAB": {"L*": 74, "a*": 2, "b*": -2, "C*": 3}, "sunlight_absorbed_by_an_opaque_piece_percent": 48, "daylight_through_a_10_nm_film_percent": 26, "width_of_hyperbolic_range_eV": null, "absorption_of_a_small_sphere_in_water_um2_per_um3": {"400 to 700 nm": 12, "700 to 1350 nm": 5.2}, "mean_interband_ε2_from_800_to_2500_nm": 35}, "ground_state": {"method": "r²SCAN", "program": "dft", "energy_above_hull_meV_per_atom": 60, "magnetic_order": "antiferromagnetic"}, "notes_on_the_results": {"notes": ["The free electrons' plasma energy is 2.21 eV (2.2 across c and 2.3 along c). The plasmon is given for light polarised along c, where the crystal conducts best. That polarisation's ε₁ first rises through zero at 0.24 eV, but with an ε₂ of 98 that is too damped to count as a plasmon. The lowest zero that is sharp, or has little loss, is the plasmon at 20.94 eV.", "For light polarised along c, the ε₂ of the transitions between bands is already over 1 at 0.3 eV, the lowest energy that is looked at, so no onset is given. A clear window, in which it stays under 1 just above the plasmon, is looked for only where the plasmon lies under 5 eV.", "The absorption of a small sphere of it in water has no strong, clear peak between 0.5 and 5 eV, but rises to 52 μm² per μm³ by 5 eV. The sphere's plasmon needs ε₁ near −3.5 and a small ε₂.", "From 3.52 eV to 5.42 eV, ε₁ is negative for one polarisation and positive for another, and that is the widest of several such stretches. But to count as hyperbolic it has to be larger in size than ε₂ in both, and no such range is 0.05 eV wide. Within that stretch it comes nearest at 4.16 eV, where ε is −2.0 + 11i across c and 4.0 + 8.4i along c.", "The order of its spins splits polarisations that the structure makes alike, so its contrast between polarisations and any hyperbolic range may owe something to that order, and aren't given as values.", "The remaining notes are on the crystal's structure and ground state.", "The pattern of the opposed spins is in doubt, since the order that was lowest in rougher runs seems to lack a change of structure by which the ground state gained.", "In its magnetic order, a distortion strains the crystal by up to 1.9% and shifts atoms by up to 0.07 Å, which is averaged out in the structure that is given."]}, "run_times": {"this_property": ["r²SCAN single point with independent-particle optics (12 atoms, 576 k-points, 144-point k-mesh for the optics, 165 bands, k·p interpolation between the k-points, spin-polarised): 1.8 min on 16 vCPUs (AMD EPYC)."]}}